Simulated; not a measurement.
{"formula": "LiSrBO3", "space_group": "P2_1/c", "property": "relaxed structure and ground state", "method": {"name": "LAK", "program": "VASP 6.6.1", "in_general": "The crystal is relaxed with density functional theory in VASP, a plane-wave PAW code, using LAK, a meta-GGA functional, with spin. DFT starts from a learned potential's guess (PET-MAD or PET-OMat) where that lies near the starting structure, and from the starting structure too where the guess goes far. A few collinear magnetic orders are tried wherever a moment survives, and the relaxation keeps the starting symmetry unless such an order lowers it. All this is at 0 K, for perfectly ordered crystals, without zero-point energy, spin–orbit coupling, a Hubbard U or long-range dispersion forces. VASP gives the energies, forces and stresses, and our own optimiser moves the atoms and the cell, with the stress corrected for the finite cutoff."}, "values": {"volume_Å3_per_atom": 11.94, "density_g_per_cm3": 3.55, "formation_energy_eV_per_atom": -2.846, "band_gap_eV": 5.02, "least_direct_gap_eV": 5.25, "magnetic_order": "none"}, "structure": {"cell": {"a": 6.565, "b": 6.7, "c": 7.773, "beta": 123.05}, "sites": [["Li", "4e", 0.0911, 0.0942, 0.1926], ["Sr", "4e", 0.3346, 0.6218, 0.1327], ["B", "4e", 0.2359, 0.1323, 0.9261], ["O", "4e", 0.0606, 0.1078, 0.718], ["O", "4e", 0.2542, 0.5094, 0.5628], ["O", "4e", 0.3858, 0.2034, 0.4918]], "relaxed_in": "LAK", "starting_structure": "a measured one from the Crystallography Open Database", "before_relaxation": {"space_group": "P2_1/c", "cell": {"a": 6.48, "b": 6.68, "c": 7.702, "beta": 123.11}, "sites": [["Li", "4e", 0.0928, 0.0914, 0.193], ["Sr", "4e", 0.3344, 0.6238, 0.1324], ["B", "4e", 0.2384, 0.1326, 0.927], ["O", "4e", 0.0618, 0.1105, 0.7178], ["O", "4e", 0.2596, 0.5103, 0.5633], ["O", "4e", 0.3867, 0.2007, 0.494]]}}, "measured": ["Measured at an unlisted temperature: a = 6.480 Å, b = 6.680 Å, c = 7.702 Å and β = 123.11° (Cheng et al., Chemistry of Materials 13, 1841, 2001; COD 4001744). The relaxed volume is 2.6% larger. In the measured cell, the relaxed fractional coordinates put every atom within 0.04 Å of its measured place."], "notes_on_the_results": {"notes": ["Relaxed LiSrBO₃: space group P2_1/c, 24 atoms in the primitive cell, 11.94 Å³ per atom, 3.55 g/cm³", "Neighbours: Li has 5 O at 1.96 to 2.19 Å. Sr has 7 O at 2.52 to 2.72 Å. B has 3 O (2 at 1.38 and 1 at 1.39 Å). O1 has 1 B at 1.39 Å, 2 Li at 2.02 and 2.03 Å and 2 Sr at 2.54 and 2.71 Å. O2 has 1 B at 1.38 Å, 2 Li at 1.96 and 2.12 Å and 2 Sr at 2.52 and 2.59 Å. O3 has 1 B at 1.38 Å, 1 Li at 2.19 Å and 3 Sr (1 at 2.54, 1 at 2.56 and 1 at 2.72 Å). The shortest Li–B distance is 2.37 Å, Li–Li 2.84 Å, Sr–B 3.03 Å, Li–Sr 3.18 Å and Sr–Sr 3.87 Å.", "Formation energy: −2.846 eV per atom, from bcc Li (space group Im-3m), fcc Sr (space group Fm-3m), α-rhombohedral B (space group R-3m) and O₂ molecules.", "Magnetism: no moments survive from a start with parallel spins.", "Band gap (LAK): 5.02 eV, indirect, from the zone-boundary point k = (0.5, 0, 0) to Γ. The least direct gap is 5.25 eV, at a point near k = (0.02, 0, 0.06). Here k is in the reciprocal axes of the conventional cell."]}, "run_times": {"this_calculation": ["The learned potential PET-MAD, first guess at the structure, which DFT may not use (24 atoms): 10 s on 4 vCPUs (Intel Xeon).", "VASP, LAK single point (24 atoms, 3×3×3 k-mesh, spin-polarised, light settings): 9.1 min on 4 vCPUs (AMD EPYC).", "VASP, LAK single point (24 atoms, 72 k-points): 5.7 min on 16 vCPUs (AMD EPYC).", "The learned potential PET-OMat, finite-difference Hessian to precondition DFT's relaxation (24 atoms): 12 s on 4 vCPUs (AMD EPYC).", "VASP, LAK relaxation (24 atoms, 3×3×3 k-mesh, 5 steps): 6.5 min on 16 vCPUs (Intel Xeon).", "VASP, LAK single point with band energies (24 atoms, 36 k-points, bands at 130 k-points): 18 min on 16 vCPUs (AMD EPYC).", "Together these used 8.8 vCPU-hours."]}}